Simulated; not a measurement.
{"formula": "ZrPdAl", "space_group": "Cmcm", "property": "relaxed structure and formation energy", "method": {"name": "r²SCAN", "program": "dft", "known_error": "On alloys and other crystals with few anions or none in our tests, it missed measured formation enthalpies by 0.05 eV per atom and volumes by 1.5% on average. Its competing phases and elements may have used any of our builds. Put on one zero, their energies agreed within 0.13 meV per atom in nine of ten, but about one magnetic run in fifty ended in another state."}, "notes": ["A learned potential took the relaxation's first steps, and DFT finished it. No distortion of lower symmetry was looked for, except any that an order of spins or orbitals brings, so the crystal may be unstable against one.", "The hull is built from a list of measured and predicted phases of these elements, in the same method. Most of those were relaxed by a learned potential and then loosely by DFT, which in a few left the potential's cell as it was.", "In our tests the cohesive energies of 22 transition metals missed by 0.4 eV per atom on average, and a compound carries its elements' errors in proportion.", "The states at the Fermi level are averaged over about 0.1 eV.", "The formation energy is relative to ω-Zr (lower in r²SCAN than its usual form), fcc Pd (ferromagnetic in r²SCAN, unlike the real metal; the moments lower that metal by about 10 meV per Pd atom) and fcc Al."], "structure": {"cell": {"a": 4.17, "b": 9.524, "c": 5.34}, "sites": [["Zr", "4c", 0, 0.2965, 0.25], ["Pd", "4c", 0, 0.5946, 0.25], ["Al", "4a", 0, 0, 0]], "relaxed_in": "r²SCAN", "before_relaxation": {"source": "a calculated one from the Alexandria database", "space_group": "Cmcm", "cell": {"a": 4.201, "b": 9.555, "c": 5.366}, "sites": [["Zr", "4c", 0, 0.2956, 0.25], ["Pd", "4c", 0, 0.5944, 0.25], ["Al", "4a", 0, 0, 0]]}}, "values": {"formation_energy_eV_per_atom": -0.75, "energy_above_hull_meV_per_atom": 51, "cohesive_energy_eV_per_atom": 5.21, "band_gap_eV": 0.0, "states_at_fermi_level_per_eV_per_atom": 0.69, "unenhanced_sommerfeld_coefficient_mJ_per_K2_per_mol_of_atoms": 1.63, "density_g_per_cm3": 7.03, "volume_Å3_per_atom": 17.67, "magnetic_order": "none", "dimensions_of_bonding": 3, "is_polar": false, "nearest_neighbours_Å": {"Pd–Al": 2.63, "Zr–Pd": 2.84}, "neighbours": {"Zr": "5 Pd (3 at 2.84 and 2 at 2.86 Å), 6 Al (2 at 3.12 and 4 at 3.14 Å) and 4 Zr at 3.50 Å", "Pd": "4 Al at 2.63 Å and 5 Zr (3 at 2.84 and 2 at 2.86 Å)", "Al": "4 Pd at 2.63 Å, 2 Al at 2.67 Å and 6 Zr (2 at 3.12 and 4 at 3.14 Å)"}, "shortest_distances_of_other_pairs_Å": {"Pd–Pd": 3.22}, "lowest_mixture_of_other_formulas": [{"formula": "Zr2PdAl3", "space_group": "P6_3/mmc", "share_of_atoms": 0.5, "formation_energy_eV_per_atom": -0.757, "structure_is_by_analogy": true}, {"formula": "Pd2ZrAl", "space_group": "P6_3/mmc", "share_of_atoms": 0.333, "formation_energy_eV_per_atom": -0.855, "structure_is_from": "OQMD"}, {"formula": "ZrPd", "space_group": "Cmcm", "share_of_atoms": 0.167, "formation_energy_eV_per_atom": -0.68, "structure_is_from": "the Materials Project"}], "energy_above_that_mixture_meV_per_atom": 27}, "notes_on_the_results": {"notes": ["The crystal lies 51 meV per atom above another structure of this formula, one built by analogy with a form of ZrPtAl, in space group P-62c. That structure has a formation energy of −0.801 eV per atom and 17.7 Å³ per atom, and is listed with 18 atoms in its primitive cell. On its own mesh of k-points, that structure's gap is zero in r²SCAN.", "No lower state came from starting with parallel or opposed spins."]}, "run_times": {"relaxation_and_ground_state": ["The learned potential PET-MAD, first guess at the structure, which DFT may not use (6 atoms): 15 s on 4 vCPUs (AMD EPYC).", "r²SCAN single point, 11 runs: from 10 s (6 atoms, 96 k-points, spin-polarised) to 62 s (12 atoms, 160 k-points, spin-polarised, light settings) on 4 vCPUs (Intel Xeon), summing to 4.2 min.", "r²SCAN single point, 2 runs (12 atoms, spin-polarised, light settings): 9 s (192 k-points) and 10 s (210 k-points) on 16 vCPUs.", "r²SCAN relaxation (6 atoms, 384 k-points, 6 steps): 28 s on 4 vCPUs (Intel Xeon).", "r²SCAN relaxation (6 atoms, 960 k-points, 3 steps): 11 s on 16 vCPUs (Intel Xeon).", "r²SCAN single point with band energies (6 atoms, 384 k-points, bands at 333 k-points): 7 s on 16 vCPUs (Intel Xeon).", "Together these used 29 vCPU-minutes."]}}